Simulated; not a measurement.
{"formula": "BiTeO4F", "space_group": "C2/m", "property": "band gap under pressure", "method": {"name": "r²SCAN, from cells of slightly less and more volume with the shape and atoms relaxed, at 0 K", "program": "dft", "known_error": "In our tests of r²SCAN on nine mostly stiff crystals without moments, the gap's dE/d ln V was on average 1.0 eV from the measured one and its dE/dP 7 meV per GPa, though a soft crystal's error per GPa can be many times that."}, "notes": ["The slopes leave out spin–orbit coupling, which can change them.", "The remaining notes are on the crystal's structure and ground state.", "With spin–orbit coupling a gap in r²SCAN is usually too narrow, so it needn't be nearer the real one than the gap without."], "caution": "Some of these results are doubtful; see the notes after them.", "values": {"gap_slope_with_pressure_meV_per_GPa": -37.7, "gap_slope_with_log_volume_eV": 1.75, "least_direct_gap_slope_with_log_volume_eV": 1.66, "hydrostatic_bulk_modulus_GPa": 46.3}, "structure": {"cell": {"a": 9.622, "b": 7.41, "c": 7.114, "beta": 106.3}, "sites": [["Bi", "4i", 0.2, 0, 0.1308], ["Te", "4i", 0.3516, 0, 0.7062], ["O", "4i", 0.2223, 0, 0.4648], ["O", "4i", 0.4599, 0, 0.2865], ["O", "8j", 0.1889, 0.3136, 0.1485], ["F", "4i", 0.0209, 0, 0.8316]], "relaxed_in": "r²SCAN", "starting_structure": "a calculated one from the Alexandria database"}, "ground_state": {"method": "r²SCAN", "program": "dft", "energy_above_hull_meV_per_atom": 138, "band_gap_eV": 2.77, "band_gap_with_spin_orbit_eV": 2.56, "magnetic_order": "none"}, "notes_on_the_results": {"notes": ["With 2% less and more volume (steps of 0.02 in ln V), and the shape and atoms relaxed, the pressure changes by +0.99 and −0.86 GPa, which is a bulk modulus of 46.3 GPa. Each 1% of volume changes a by 0.54%, b by 0.19% and c by 0.42%, and the angles too.", "The r²SCAN gap changes by −34 meV when squeezed and by +36 meV when stretched, so dE/d ln V is 1.75 eV and dE/dP is −37.7 meV per GPa.", "The least direct gap changes by −32 meV when squeezed and by +34 meV when stretched, so its dE/d ln V is 1.66 eV and its dE/dP is −35.9 meV per GPa.", "Its elastic constants didn't settle whether the structure is mechanically stable, and these results are for it with its symmetry kept.", "The remaining notes are on the crystal's structure and ground state.", "Without spin–orbit coupling, a wide gap in r²SCAN of an oxide of Bi is typically within about 10% of the measured edge of absorption."]}, "run_times": {"this_property": ["r²SCAN relaxation in a fixed cell, 7 runs (14 atoms, 180 k-points): from 12 s (4 steps) to 39 s (7 steps) on 16 vCPUs, summing to 2.8 min.", "r²SCAN single point with band energies, 3 runs (14 atoms, 45 k-points, bands at 58 k-points): 8 to 10 s each on 16 vCPUs (Intel Xeon), summing to 27 s.", "Together these used 52 vCPU-minutes."]}}